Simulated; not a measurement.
{"formula": "HfO2", "space_group": "P4_2/nmc", "property": "a dopant's or impurity's charge states, levels and formation energy", "of": {"defect": "Fe on Hf's site"}, "series": ["Guests on Hf's site in HfO2 (P4_2/nmc)", "Fe on Hf's site in different crystals"], "results": {"r²SCAN": {"method": {"name": "r²SCAN supercell at one k-point, searched from several starting structures in PBEsol, corrected for its size, and set against HSE06's band edges", "program": "VASP 6.6.1 for the supercells and the alignment of the band edges, and our DFT code for the host's permittivities, gap in HSE06 and competing phases, with our own scripts for the search, the relaxations and the size correction", "known_error": "As it's run here, against 45 measured levels of 3d metals on a site (19 in Si or Ge), this method was 0.21 eV off on average, or 17% of the gap (101% at worst), and mostly too high, where guessing mid-gap is 24% off. Any that it didn't find in the gap (8) count as at its edge. That missed our pass mark, since it often mistook the change from one guest to another. As it's run here, 30 levels of 3d metals were 0.19 eV from measured ones on average, or 22% of their mean depth, and mostly too high. Any that it didn't find in the gap (1) count as at its edge. The tests of the method as it's run here weren't blind: the calculation, and our rules for which values count, were refined after results on those cases had been seen, though nothing was fitted to them. With earlier builds and no larger supercell, a blind test passed our mark on 28 levels of Ti to Cu, nearly all in tetrahedral semiconductors, whose depths were 0.18 eV from measured ones on average (21% of the mean depth), though both in gaps of over 3.5 eV were 0.8 eV too high. Formation energies were checked only for 8 interstitial 3d metals in Si, and were 0.43 eV (16%) from measured ones on average, and mostly too low.", "formation_energies": "They are VASP's, and aren't shifted to our DFT code's, since no repeat in that code gave one. Only one of the host's elements is set by our DFT code's formation energy of the host. VASP's PAW files here are lighter, and on 247 binary compounds such files' formation energies differed from our DFT code's by 2% on average, but by up to 0.6 eV an ion in oxides."}, "values": {"stable_charges": null, "transition_levels": null, "formation_energy_with_fermi_level_at_valence_band_top_eV": null, "formation_energy_with_fermi_level_in_mid_gap_eV": null}}, "HSE06": {"method": {"name": "HSE06 supercell at one k-point, with the atoms relaxed from where r²SCAN left them after a search in PBEsol, and corrected for its size", "program": "Our DFT code, after the semilocal runs in VASP 6.6.1, with our own scripts for the search, the relaxations and the size correction", "known_error": "As it's run here, against 45 measured levels of 3d metals on a site (19 in Si or Ge), this method was 0.18 eV off on average, or 16% of the gap (101% at worst), where guessing mid-gap is 24% off. Any that it didn't find in the gap (7) count as at its edge. That missed our pass mark, since it often mistook the change from one guest to another. As it's run here, 30 levels of 3d metals were 0.18 eV from measured ones on average, or 21% of their mean depth. Any that it didn't find in the gap (5) count as at its edge. The tests of the method as it's run here weren't blind: the calculation, and our rules for which values count, were refined after results on those cases had been seen, though nothing was fitted to them."}, "values": {"stable_charges": null, "transition_levels": null}}, "DD-RSH-CAM": {"method": {"name": "DD-RSH-CAM supercell at one k-point, with the atoms relaxed from where r²SCAN left them after a search in PBEsol, and corrected for its size", "program": "Our DFT code, after the semilocal runs in VASP 6.6.1, with our own scripts for the search, the relaxations and the size correction", "known_error": "As it's run here, against 42 measured levels of 3d metals on a site (19 in Si or Ge), this method was 0.23 eV off on average, or 19% of the gap (89% at worst), where guessing mid-gap is 24% off. Any that it didn't find in the gap (7) count as at its edge. That missed our pass mark, since it often mistook the change from one guest to another. It gave no value for 3 more. As it's run here, 27 levels of 3d metals were 0.44 eV from measured ones on average, or 51% of their mean depth. We count that as a miss. Any that it didn't find in the gap (7) count as at its edge. It gave no value for 3 more, which may be the harder ones. The tests of the method as it's run here weren't blind: the calculation, and our rules for which values count, were refined after results on those cases had been seen, though nothing was fitted to them."}, "values": {"stable_charges": null, "transition_levels": null}}}, "agreement": "No functional gave this defect settled charges or levels, so there are none to compare. At a charge of −3 their spins differ, with a net moment of 3 μB in r²SCAN and 5 μB in HSE06. At a charge of −4 their spins differ, with a net moment of 0 μB in r²SCAN and 2 μB in HSE06.", "explaining_quantities": {"about": "These are for the first supercell, and the charges that came out stable, except those whose energy is only an estimate. Each functional relaxes from the last one's structure, and stops once it's predicted to gain under 8 meV more (16 in r²SCAN, after its first step), so distances may be a few hundredths of an Å off its own minimum, or still the last one's. One k-point can split bonds that should be equal, by as much as 6% for a soft centre in a narrow gap, and so a splitting of that size doesn't show a real distortion. A guest's move off its site may be false too. Orbitals are Kohn–Sham ones at the supercell's one k-point, which misses the band edges, and count from that functional's own valence-band top with no correction for the cell's charge, so they aren't transition levels. The nearest atoms needn't all be bonded.", "host_band_edges_on_r²SCAN's_structure_with_the_mean_potentials_aligned": {"r²SCAN": {"valence_band_top_eV": 0.0, "conduction_band_bottom_eV": 5.25}, "HSE06": {"valence_band_top_eV": -0.68, "conduction_band_bottom_eV": 5.68}}, "r²SCAN": {"moments_and_shares": "within VASP's atomic spheres", "nearest_atoms_of_the_replaced_atom_Å": {"O": [2.05, 2.05, 2.05, 2.05, 2.39, 2.39, 2.39, 2.39]}, "by_charge": {"+2": {"is_settled": false, "nearest_atoms_Å": {"O": [1.68, 1.68, 1.68, 1.68, 2.72, 2.73, 2.77, 2.77]}, "guest_off_its_site_Å": 0.02, "largest_move_of_a_host_atom_Å": 0.4, "the_cell's_moment_μB": 2, "moment_on_the_guest_μB": 1.52, "highest_filled_orbital": {"eV": 0.0, "percent_on_the_guest": 0}, "lowest_empty_orbital": {"eV": 1.13, "percent_on_the_guest": 52}}, "+1": {"is_settled": false, "no_atom_moved_in_this_functional": true, "nearest_atoms_Å": {"O": [1.8, 1.8, 1.86, 1.86, 2.05, 2.05, 3.07, 3.07]}, "guest_off_its_site_Å": 0.34, "largest_move_of_a_host_atom_Å": 0.47, "the_cell's_moment_μB": 3, "moment_on_the_guest_μB": 2.64, "highest_filled_orbital": {"eV": 0.01, "percent_on_the_guest": 5}, "lowest_empty_orbital": {"eV": 1.35, "percent_on_the_guest": 44}}, "-1": {"is_settled": false, "no_atom_moved_in_this_functional": true, "nearest_atoms_Å": {"O": [1.94, 1.94, 1.95, 1.95, 2.61, 2.61, 2.64, 2.64]}, "guest_off_its_site_Å": 0.01, "largest_move_of_a_host_atom_Å": 0.27, "the_cell's_moment_μB": 5, "moment_on_the_guest_μB": 4.1, "highest_filled_orbital": {"eV": 0.34, "percent_on_the_guest": 31}, "lowest_empty_orbital": {"eV": 2.66, "percent_on_the_guest": 90}}, "-2": {"is_settled": false, "no_atom_moved_in_this_functional": true, "nearest_atoms_Å": {"O": [2.05, 2.05, 2.08, 2.08, 2.5, 2.51, 2.67, 2.67]}, "guest_off_its_site_Å": 0.08, "largest_move_of_a_host_atom_Å": 0.25, "the_cell's_moment_μB": 4, "moment_on_the_guest_μB": 3.63, "highest_filled_orbital": {"eV": 3.42, "percent_on_the_guest": 94}, "lowest_empty_orbital": {"eV": 4.4, "percent_on_the_guest": 93}}, "-3": {"is_settled": false, "nearest_atoms_Å": {"O": [2.19, 2.19, 2.31, 2.32, 2.41, 2.42, 2.71, 2.72]}, "guest_off_its_site_Å": 0.22, "largest_move_of_a_host_atom_Å": 0.31, "the_cell's_moment_μB": 3, "moment_on_the_guest_μB": 3.09, "highest_filled_orbital": {"eV": 4.6, "percent_on_the_guest": 90}, "lowest_empty_orbital": {"eV": 5.26, "percent_on_the_guest": 1}}, "-4": {"is_settled": false, "nearest_atoms_Å": {"O": [1.91, 1.91, 1.96, 1.97], "Hf": [2.7, 2.7, 2.77, 2.77]}, "guest_off_its_site_Å": 1.36, "largest_move_of_a_host_atom_Å": 0.32, "the_cell's_moment_μB": 0, "highest_filled_orbital": {"eV": 3.01, "percent_on_the_guest": 85}, "lowest_empty_orbital": {"eV": 4.96, "percent_on_the_guest": 39}}}}, "HSE06": {"moments_and_shares": "Hirshfeld's and Voronoi's, in our DFT code", "nearest_atoms_of_the_replaced_atom_Å": {"O": [2.06, 2.06, 2.06, 2.06, 2.38, 2.38, 2.38, 2.38]}, "by_charge": {"+2": {"is_settled": false, "nearest_atoms_Å": {"O": [1.64, 1.64, 1.65, 1.64, 2.73, 2.73, 2.76, 2.76]}, "guest_off_its_site_Å": 0.01, "largest_move_of_a_host_atom_Å": 0.44, "the_cell's_moment_μB": 2, "moment_on_the_guest_μB": 1.68, "highest_filled_orbital": {"eV": 0.02, "percent_on_the_guest": 0}, "lowest_empty_orbital": {"eV": 2.43, "percent_on_the_guest": 42}}, "+1": {"is_settled": false, "nearest_atoms_Å": {"O": [1.79, 1.79, 1.87, 1.87, 2.02, 2.03, 3.06, 3.06]}, "guest_off_its_site_Å": 0.36, "largest_move_of_a_host_atom_Å": 0.47, "the_cell's_moment_μB": 3, "moment_on_the_guest_μB": 2.99, "highest_filled_orbital": {"eV": 0.03, "percent_on_the_guest": 1}, "lowest_empty_orbital": {"eV": 2.14, "percent_on_the_guest": 30}}, "-1": {"is_settled": false, "nearest_atoms_Å": {"O": [1.94, 1.94, 1.94, 1.94, 2.58, 2.58, 2.61, 2.62]}, "guest_off_its_site_Å": 0.01, "largest_move_of_a_host_atom_Å": 0.25, "the_cell's_moment_μB": 5, "moment_on_the_guest_μB": 4.23, "highest_filled_orbital": {"eV": 0.04, "percent_on_the_guest": 15}, "lowest_empty_orbital": {"eV": 4.46, "percent_on_the_guest": 85}}, "-2": {"is_settled": false, "nearest_atoms_Å": {"O": [2.07, 2.07, 2.09, 2.09, 2.48, 2.49, 2.64, 2.65]}, "guest_off_its_site_Å": 0.08, "largest_move_of_a_host_atom_Å": 0.24, "the_cell's_moment_μB": 4, "moment_on_the_guest_μB": 3.66, "highest_filled_orbital": {"eV": 2.56, "percent_on_the_guest": 88}, "lowest_empty_orbital": {"eV": 6.49, "percent_on_the_guest": 30}}, "-3": {"is_settled": false, "nearest_atoms_Å": {"O": [2.0, 2.0, 2.19, 2.19, 2.45, 2.46, 2.67, 2.67]}, "guest_off_its_site_Å": 0.09, "largest_move_of_a_host_atom_Å": 0.52, "the_cell's_moment_μB": 5, "moment_on_the_guest_μB": 3.66, "highest_filled_orbital": {"eV": 4.54, "percent_on_the_guest": 0}, "lowest_empty_orbital": {"eV": 5.81, "percent_on_the_guest": 1}}, "-4": {"is_settled": false, "nearest_atoms_Å": {"O": [2.02, 2.07, 2.08, 2.12, 2.99], "Hf": [2.73, 2.77, 2.85]}, "guest_off_its_site_Å": 1.16, "largest_move_of_a_host_atom_Å": 0.42, "the_cell's_moment_μB": 2, "moment_on_the_guest_μB": 2.63, "highest_filled_orbital": {"eV": 3.8, "percent_on_the_guest": 46}, "lowest_empty_orbital": {"eV": 5.86, "percent_on_the_guest": 12}}}}}, "structure": {"host": {"relaxed_in": "r²SCAN", "relaxed_by": "our DFT code", "origin_choice": 2, "cell": {"a": 3.576, "c": 5.202}, "sites": [["Hf", "2a", 0.75, 0.25, 0.75], ["O", "4d", 0.25, 0.25, 0.0538]], "starting_structure": "a calculated one from the Materials Project"}, "defect_in_r²SCAN": {"supercell_vectors_Å": [[3.576, 7.153, -5.202], [3.576, 7.153, 5.202], [7.153, -3.576, -5.202]], "the_16_nearest_atoms_from_the_guest_by_charge_Å": {"+2, not settled": [["O", -1.41, 0.05, -0.9], ["O", 1.42, -0.04, -0.9], ["O", -0.04, -1.44, 0.86], ["O", 0.05, 1.44, 0.86], ["O", -2.13, 0.05, 1.69], ["O", 2.14, -0.05, 1.69], ["O", -0.05, -2.16, -1.73], ["O", 0.05, 2.16, -1.74], ["Hf", 3.6, 0.0, 0.1], ["Hf", -3.61, 0.0, 0.1], ["Hf", 0.0, -3.61, -0.14], ["Hf", 0.0, 3.61, -0.13], ["Hf", 1.82, 1.73, 2.63], ["Hf", -1.82, -1.73, 2.63], ["Hf", 1.73, -1.82, -2.67], ["Hf", -1.73, 1.82, -2.67]], "+1, not settled": [["O", 0.16, 1.74, 0.43], ["O", -0.17, -1.74, 0.42], ["O", 1.41, -0.05, -1.21], ["O", -1.41, 0.05, -1.21], ["O", 1.62, -0.08, 1.25], ["O", -1.63, 0.08, 1.24], ["O", 0.07, 2.21, -2.14], ["O", -0.07, -2.21, -2.14], ["Hf", -1.76, -1.82, 2.19], ["Hf", 1.76, 1.82, 2.2], ["Hf", -3.39, 0.01, -0.39], ["Hf", 3.4, -0.01, -0.39], ["O", 0.04, -1.58, 3.11], ["O", -0.03, 1.58, 3.11], ["Hf", -1.92, 1.82, 2.37], ["Hf", 1.92, -1.82, 2.37]], "-1, not settled": [["O", 1.67, -0.01, -0.99], ["O", -1.67, 0.01, -0.99], ["O", -0.01, 1.69, 0.97], ["O", 0.01, -1.69, 0.97], ["O", -2.02, 0.01, 1.65], ["O", 2.02, -0.01, 1.65], ["O", 0.0, -2.03, -1.68], ["O", 0.01, 2.04, -1.68], ["Hf", 0.01, 3.51, -0.04], ["Hf", -0.01, -3.51, -0.04], ["Hf", -3.51, 0.02, -0.01], ["Hf", 3.51, -0.02, -0.01], ["Hf", -1.78, -1.77, 2.6], ["Hf", 1.79, 1.77, 2.61], ["Hf", -1.78, 1.77, -2.62], ["Hf", 1.78, -1.77, -2.62]], "-2, not settled": [["O", -0.02, 1.8, 0.98], ["O", 0.03, -1.8, 0.98], ["O", -1.73, 0.01, -1.14], ["O", 1.74, 0.0, -1.14], ["O", -1.97, 0.0, 1.54], ["O", 1.98, 0.0, 1.54], ["O", -0.01, -2.02, -1.74], ["O", 0.01, 2.03, -1.74], ["Hf", -3.48, 0.02, -0.11], ["Hf", 3.48, -0.02, -0.11], ["Hf", 0.05, 3.51, -0.12], ["Hf", -0.04, -3.51, -0.12], ["Hf", -1.74, -1.77, 2.53], ["Hf", 1.74, 1.77, 2.53], ["Hf", -1.8, 1.78, 2.5], ["Hf", 1.81, -1.78, 2.5]], "-3, not settled": [["O", 0.07, -1.97, 0.97], ["O", -0.08, 1.97, 0.97], ["O", 1.83, 0.05, -1.4], ["O", -1.85, -0.04, -1.4], ["O", 1.98, 0.01, 1.38], ["O", -1.99, 0.0, 1.38], ["O", 0.0, -1.99, -1.85], ["O", -0.02, 2.0, -1.85], ["Hf", 1.66, 1.77, 2.4], ["Hf", -1.69, -1.76, 2.4], ["Hf", 3.46, -0.03, -0.22], ["Hf", 1.8, -1.78, 2.39], ["Hf", -3.48, 0.04, -0.22], ["Hf", -1.82, 1.78, 2.38], ["Hf", -0.07, -3.52, -0.31], ["Hf", 0.05, 3.52, -0.31]], "-4, not settled": [["O", -0.07, 1.91, -0.13], ["O", 0.07, -1.91, -0.13], ["O", -1.96, 0.0, 0.14], ["O", 1.96, 0.0, 0.14], ["Hf", -1.64, -1.71, 1.31], ["Hf", 1.63, 1.71, 1.31], ["Hf", 1.72, -1.72, 1.32], ["Hf", -1.73, 1.72, 1.31], ["O", 0.03, -1.93, 2.47], ["O", -0.04, 1.94, 2.47], ["O", 1.91, 0.04, -2.62], ["O", -1.92, -0.04, -2.63], ["O", 1.74, 0.0, 2.8], ["O", -1.74, 0.01, 2.8], ["O", 0.04, -1.99, -2.95], ["O", -0.05, 2.0, -2.95]]}}}, "notes": {"on all the methods": ["Charges from +2 to −4 were calculated, in a supercell of 60 atoms whose images lie 9.5 Å apart. There, at one mean-value k-point, away from Γ, VASP relaxed 41 defect structures with PBEsol, and then, with r²SCAN, the best at each charge that the defect held. A relaxation stops, often at its first step in the second functional, once it is predicted to gain under 4 meV more in the first or 8 meV in the second (16 after its first step), and that gain is counted. One that runs out of steps may have up to 50 meV left. The size correction (after Kumagai and Oba) uses a static permittivity of 17 to 175 by axis.", "Every value leaves out spin–orbit coupling, which in r²SCAN hardly changes the host's gap.", "The host was relaxed with its symmetry kept. On a coarser k-mesh that both codes took, VASP's gap with the supercell's PAW files differs from our DFT code's in HSE06 by −0.059 eV (−0.9%), and in DD-RSH-CAM by −0.156 eV (−2.1%). The conduction-band bottom is set by our DFT code's gap, so depths below it from VASP's cells would change by as much against VASP's own.", "DD-RSH-CAM's share of exact exchange comes from the electronic permittivity in r²SCAN, and wasn't made self-consistent. Fitted to the screening in the random-phase approximation on r²SCAN's bands, its inverse range is 1.53 Å⁻¹.", "The search can miss a lower structure. In the quickest 59 settled defects of a random sample, twelve further random starting structures at each charge that they held lowered the least energy at some Fermi level by over 0.1 eV in 8, in r²SCAN's first supercell, and by up to 1.3 eV (26% of that gap). This record's search had no such random structures.", "To scale any error here, 0.1 eV is 1.6% of this crystal's gap in HSE06. The tests and other runs of ours that the methods' notes cite mostly used earlier builds of the programs."], "on r²SCAN": ["The band edges are HSE06's, by our DFT code, 6.4 eV apart, with the top placed by VASP. Aligned by the mean electrostatic potential, HSE06's valence-band top lies 0.68 eV below r²SCAN's, and its conduction-band bottom 0.43 eV above r²SCAN's, whose gap is 5.25 eV with the supercell's settings. Unless it is said below, a deep level stays put while those edges move, so its depth changes by that edge's shift.", "The defect's levels aren't settled, since at a charge of −4 a rearrangement reached the far half of the cell. Started from the same rearrangement, the perfect supercell gains nothing that matters in PBEsol, so the rearrangement is the defect's own, and reaches too far for this cell.", "The study goes on without counting those runs of the defect, so none of the numbers below is settled. As the Fermi level rises through the gap, the defect's charge goes from +2 to +1, then −1, then −2, then −3, then −4. (+2/+1) lies 0.91 eV above the valence-band top and 5.45 eV below the conduction-band bottom. (+1/−1) lies 1.38 eV above the valence-band top and 4.99 eV below the conduction-band bottom. It takes more than one electron at once, but there the charge 0 lies 0.05 eV higher, so near that a negative U isn't shown. (−1/−2) lies 3.65 eV above the valence-band top and 2.72 eV below the conduction-band bottom. (−2/−3) lies 5.40 eV above the valence-band top and 0.97 eV below the conduction-band bottom. (−3/−4) lies 5.55 eV above the valence-band top and 0.81 eV below the conduction-band bottom.", "At a charge of −2, with four unpaired electrons and 94% of the atoms' spin on one Fe, it has 6 O at 2.05 to 2.51 Å, where Hf had 8 O at 2.06 to 2.39 Å (of which 2 O are now 2.67 Å away). At a charge of −3, with three unpaired electrons and 94% of the atoms' spin on one Fe, it has 6 O at 2.19 to 2.42 Å, where Hf had 8 O at 2.06 to 2.39 Å (of which 2 O are now 2.72 Å away). At a charge of −1, with five unpaired electrons and 85% of the atoms' spin on one Fe, it has 4 O at 1.95 Å, where Hf had 8 O at 2.06 to 2.39 Å (of which 4 O are now 2.61 to 2.64 Å away). At a charge of −4, it has 4 O at 1.91 to 1.97 Å, where Hf had 8 O at 2.06 to 2.39 Å (of which 4 O are now 3.25 to 3.56 Å away), and lies 1.4 Å off the site. At a charge of +1, with three unpaired electrons and 86% of the atoms' spin on one Fe, it has 6 O at 1.80 to 2.05 Å, where Hf had 8 O at 2.06 to 2.39 Å (of which 2 O are now 3.07 Å away), and lies 0.3 Å off the site.", "Formation energy, not settled: 0.39 eV with the Fermi level in mid-gap (−0.10 eV at the valence-band top and −7.29 eV at the conduction-band bottom), under the conditions of growth that favour the defect most, with chemical potentials, counted from the elements at 0 K, of −2.59 eV for Fe and −9.07 eV for Hf, in equilibrium with O₂ gas at 1000 K and 1 bar and solid Fe₂O₃ from the Materials Project. Where the energy is below zero, the defect would form until it had moved the Fermi level.", "At a charge of −2 the defect can capture a hole from the valence-band top, which frees 3.65 eV. Its luminescence isn't settled, since its levels aren't, so these numbers are only for information. The atoms then move, by 2.9 amu^½ Å in mass-weighted distance, and give 1.01 eV to phonons, so the emission peaks at 2.64 eV. Of that relaxation, 0.45 eV is the correction for the cell's size, mostly for the ions' polarisation beyond it. The motion and its forces are only those within the cell. By the forces that set off that motion, the phonons' mean energy is 58 meV, and so the Huang–Rhys factor is 17. That makes the band 0.57 eV wide at half its height in the cold, and 0.63 eV at 300 K. The two states' parabolas cross 1.7 eV up, which is the classical barrier to capture without light. Any error in HSE06's gap passes into these energies.", "At a charge of −4 at least one starting structure didn't settle, or moved atoms too far out for this cell, and is left out. Where Fe has a partly filled d or f shell, its levels are less sure, since r²SCAN misplaces such a shell. The spin isn't settled, since with two unpaired electrons the charge of −4 lies only about 0.01 eV higher than with none. The search stops at a charge of −4, though the defect may have room for more electrons. So a level may be missing, and the formation energy too high where the Fermi level is high.", "These further numbers aren't settled. Another state at a charge of −4 isn't counted, since a rearrangement reached the far half of the cell. If it is counted, then by r²SCAN's own states, at +2, +1, 0, −1, −2, −3 and −4, (−2/−4) lies 1.00 eV below the conduction-band bottom.", "The chemical potentials rest on energies at 0 K in r²SCAN, by our DFT code, of the elements, the host and any competing phases, each relaxed within its symmetry and searched for lower magnetic states in small cells. Those phases were picked from lists of known and predicted crystals by earlier calculations and learned potentials' estimates, so one may have been missed. Unmeasured cells that seem to be only the host with a little of the guest weren't counted.", "Only the nearest neighbours are listed, so longer bonds may be left out."], "on HSE06": ["The defect's levels aren't settled, since at a charge of −4 a rearrangement reached the far half of the cell. Started from the same rearrangement, the perfect supercell gains nothing that matters in PBEsol, so the rearrangement is the defect's own, and reaches too far for this cell. The study goes on without counting those runs of the defect, so none of the numbers below is settled.", "Our DFT code then relaxed the perfect cell and eleven of the defect's structures in HSE06, on the same lattice. The perfect cell's atoms moved by up to 0.02 Å, which gained 0.04 eV, and the defect's structures were given the same moves beforehand. The valence-band top and the gap of 6.33 eV are HSE06's by our DFT code for the crystal's own cell, whose atoms were relaxed likewise, but on a k-mesh and with its symmetry kept. That narrowed the gap by 0.03 eV.", "At each structure's end our DFT code searched for a lower electronic state, with the net spin free. The atoms were held in that search, so it can miss a state that is lower only once they have moved. For the states that count it found none more than 0.03 eV lower.", "As the Fermi level rises through the gap, the defect's charge goes from +2 to +1, then −1, then −2, then −3, then −4. (+2/+1) lies 0.60 eV above the valence-band top and 5.73 eV below the conduction-band bottom. (+1/−1) lies 0.90 eV above the valence-band top and 5.43 eV below the conduction-band bottom. It takes more than one electron at once, but there the charge 0 lies 0.07 eV higher, so near that a negative U isn't shown. (−1/−2) lies 3.46 eV above the valence-band top and 2.88 eV below the conduction-band bottom. (−2/−3) lies 5.84 eV above the valence-band top and 0.50 eV below the conduction-band bottom. (−3/−4) lies 5.92 eV above the valence-band top and 0.42 eV below the conduction-band bottom.", "Counting from the valence-band top, the study from r²SCAN's energies, in HSE06's gap of 6.37 eV on r²SCAN's structure, has (+2/+1) at 0.91 eV; (+1/−1) at 1.38 eV; (−1/−2) at 3.65 eV; (−2/−3) at 5.40 eV; (−3/−4) at 5.55 eV.", "At a charge of −2, with four unpaired electrons and 92% of the atoms' spin on one Fe, it has 6 O at 2.07 to 2.49 Å, where Hf had 8 O at 2.07 to 2.38 Å (of which 2 O are now 2.64 Å away). At a charge of −1, with five unpaired electrons and 85% of the atoms' spin on one Fe, it has 4 O at 1.94 Å, where Hf had 8 O at 2.07 to 2.38 Å (of which 4 O are now 2.58 to 2.62 Å away). At a charge of −3, with five unpaired electrons and 73% of the atoms' spin on one Fe, it has 6 O at 2.00 to 2.46 Å, where Hf had 8 O at 2.07 to 2.38 Å (of which 2 O are now 2.67 Å away). At a charge of −4, with two unpaired electrons and 79% of the atoms' spin on one Fe, it has 4 O at 2.02 to 2.12 Å, where Hf had 8 O at 2.07 to 2.38 Å (of which 4 O are now 2.99 to 3.46 Å away), and lies 1.2 Å off the site. At a charge of +1, with three unpaired electrons and 87% of the atoms' spin on one Fe, it has 6 O at 1.79 to 2.03 Å, where Hf had 8 O at 2.07 to 2.38 Å (of which 2 O are now 3.06 Å away), and lies 0.4 Å off the site.", "The defect's own relaxation in HSE06 gained 0.13 eV at +2, 0.02 eV at +1, 0.02 eV at 0, 0.02 eV at −1, 0.01 eV at −2, 0.03 eV at −3 and 0.06 eV at −4.", "At a charge of −2 the defect can capture a hole from the valence-band top, which frees 3.46 eV. Its luminescence isn't settled, since its levels aren't, so these numbers are only for information. The atoms then move, by 2.8 amu^½ Å in mass-weighted distance, and give 1.21 eV to phonons, so the emission peaks at 2.25 eV. Of that relaxation, 0.48 eV is the correction for the cell's size, mostly for the ions' polarisation beyond it. The motion and its forces are only those within the cell. By the forces that set off that motion, the phonons' mean energy is 60 meV, and so the Huang–Rhys factor is 20. That makes the band 0.63 eV wide at half its height in the cold, and 0.70 eV at 300 K. The two states' parabolas cross 1.0 eV up, which is the classical barrier to capture without light. Any error in HSE06's gap passes into these energies.", "At a charge of −4 at least one starting structure didn't settle, or moved atoms too far out for this cell, and is left out. Where Fe has a partly filled d or f shell, its levels are less sure, since its starting structures and spins come from semilocal functionals, and a hybrid too can misplace such a shell. The search stops at a charge of −4, though the defect may have room for more electrons. So a level may be missing where the Fermi level is high.", "These further numbers aren't settled. Another state at a charge of −4 isn't counted, since a rearrangement reached the far half of the cell before the hybrid's own relaxation. If it is counted, then by HSE06's own states, at +2, +1, 0, −1, −2, −3 and −4, the uncounted state at a charge of −4 misses being stable by 0.10 eV.", "Only the nearest neighbours are listed, so longer bonds may be left out."], "on DD-RSH-CAM": ["The defect's levels aren't settled, since at a charge of −4 a rearrangement reached the far half of the cell. Started from the same rearrangement, the perfect supercell gains nothing that matters in PBEsol, so the rearrangement is the defect's own, and reaches too far for this cell. The study goes on without counting those runs of the defect, so none of the numbers below is settled.", "Our DFT code then relaxed the perfect cell and eleven of the defect's structures in DD-RSH-CAM, on the same lattice. The perfect cell's atoms moved by up to 0.02 Å, which gained 0.02 eV, and the defect's structures were given the same moves beforehand. The valence-band top and the gap of 7.35 eV are DD-RSH-CAM's by our DFT code for the crystal's own cell, whose atoms were relaxed likewise, but on a k-mesh and with its symmetry kept. That narrowed the gap by 0.01 eV. DD-RSH-CAM's share of exact exchange falls from 100% at short range to 21% at long range, which is the inverse of the crystal's electronic permittivity, and is half way between at 0.3 Å. Where a band edge is made of d levels whose shell isn't full, DD-RSH-CAM's gap can be far too wide: by 1 to 3 eV in the monoxides from MnO to NiO (Liu et al., 2020, J. Phys.: Condens. Matter 32, 015502). In our tests it is 0.7 eV too wide in TiO₂, whose shell is empty, and in LiCoO₂, whose cobalt has no moment, it is 6.5 eV where HSE06 gives 4.2.", "At each structure's end our DFT code searched for a lower electronic state, with the net spin free. The atoms were held in that search, so it can miss a state that is lower only once they have moved. At a charge of +2 the state that counts is that search's, with eight unpaired electrons, and lies 0.11 eV below the state with two unpaired electrons from which the search began, which is part of its gain on relaxing.", "Its levels in DD-RSH-CAM aren't settled, since not every run finished soundly.", "Counting from the valence-band top, the study from r²SCAN's energies, in HSE06's gap of 6.4 eV, has (+2/+1) at 0.91 eV; (+1/−1) at 1.38 eV; (−1/−2) at 3.65 eV; (−2/−3) at 5.40 eV; (−3/−4) at 5.55 eV. That puts (+2/+1) 5.45 eV, (+1/−1) 4.99 eV, (−1/−2) 2.72 eV, (−2/−3) 0.97 eV and (−3/−4) 0.81 eV below HSE06's conduction-band bottom.", "These further numbers aren't settled. Another state at a charge of −4 isn't counted, since a rearrangement reached the far half of the cell before the hybrid's own relaxation. Another state at a charge of −4 isn't counted, since our DFT code's search led to an electronic state 2.91 eV lower, for which there is no sound result. If they are counted, then by DD-RSH-CAM's own states, at +2, +1, 0, −1, −2, −3 and −4, (+2/−1) lies 1.43 eV above the valence-band top, (−1/−2) lies 2.97 eV below the conduction-band bottom, (−2/−3) lies 0.82 eV below the conduction-band bottom, (−3/−4) lies 0.32 eV inside the conduction band, the uncounted state at a charge of −4 misses being stable by 1.24 eV and the uncounted state at a charge of −4 misses being stable by 1.59 eV."]}, "run_times": ["HSE06 single point, with a search for lower states, in our DFT code (60 atoms): 15 s on one H200.", "HSE06 relaxation, with a search for lower states, in our DFT code (60 atoms): 15 s on one H200.", "HSE06 band edges of the host in our DFT code (6 atoms): 10 s on 16 vCPUs (AMD EPYC).", "HSE06 relaxation of the host's own cell in our DFT code (6 atoms): 26 s on 8 vCPUs (Intel Xeon).", "HSE06 band edges of the host in our DFT code (6 atoms): 33 s on 8 vCPUs (Intel Xeon).", "HSE06 relaxation, with a search for lower states, in our DFT code, 11 runs (60 atoms): 885 to 6,131 s each on 8 vCPUs (AMD EPYC, Intel Xeon).", "DD-RSH-CAM single point, with a search for lower states, in our DFT code (60 atoms): 37 s on one H200.", "DD-RSH-CAM relaxation, with a search for lower states, in our DFT code (60 atoms): 14 s on one H200.", "DD-RSH-CAM band edges of the host in our DFT code (6 atoms): 11 s on 16 vCPUs (AMD EPYC).", "DD-RSH-CAM relaxation of the host's own cell in our DFT code (6 atoms): 35 s on 8 vCPUs (AMD EPYC).", "DD-RSH-CAM band edges of the host in our DFT code (6 atoms): 24 s on 8 vCPUs (AMD EPYC).", "DD-RSH-CAM relaxation, with a search for lower states, in our DFT code, 11 runs (60 atoms): 1,246 to 24,419 s each on 8 vCPUs (AMD EPYC, Intel Xeon).", "HSE06 single point, with a search for lower states, in our DFT code (60 atoms): 466 s on 8 vCPUs (Intel Xeon)."]}